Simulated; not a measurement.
{"formula": "C10H12N6O2", "space_group": "P2_1/c", "property": "Bader charges", "method": {"name": "r²SCAN+rVV10, with Bader's analysis of the density", "program": "our DFT code", "known_error": "In our tests on over 100 crystals, our DFT code's and VASP's mean charges of an element differed by 0.01 e in the median, and by about 0.3 e at most, in perchlorates, where our DFT code's match a calculation with all the electrons."}, "notes": ["Sites are numbered by element in the order of the structure's list, and are given only where an element's atoms differ by 0.05 e or more.", "A Bader charge is not an oxidation state: in a salt it's usually smaller, and in an alloy it also counts how the atoms share the space.", "Our own script averages the atoms' charges, and gives any maximum of the density on a bond between two like atoms of a non-metal or metalloid to those atoms.", "The remaining notes are on the crystal's structure and ground state.", "In a crystal of molecules, the gap in r²SCAN+rVV10 was typically 35 to 45% narrower than by G₀W₀ in our tests."], "caution": "The crystal's structure or ground state is in some doubt; see the notes after the results.", "structure": {"cell": {"a": 3.45, "b": 15.65, "c": 10.023, "beta": 100.73}, "sites": [["C", "4e", 0.0575, 0.1532, 0.2216], ["C", "4e", 0.3056, 0.2306, 0.3955], ["C", "4e", 0.3903, 0.0733, 0.4273], ["C", "4e", 0.3839, 0.0718, 0.5656], ["C", "4e", 0.5067, 0.0023, 0.3616], ["H", "4e", -0.1427, 0.0484, 0.9342], ["H", "4e", 0.0241, 0.5977, 0.3416], ["H", "4e", 0.0917, 0.111, 0.8586], ["H", "4e", 0.2849, 0.1268, 0.6157], ["H", "4e", 0.5227, 0.0047, 0.2549], ["H", "4e", 0.4657, 0.2486, 0.4949], ["O", "4e", 0.1134, 0.057, 0.9104], ["N", "4e", 0.0261, 0.7328, 0.3114], ["N", "4e", 0.134, 0.2181, 0.7994], ["N", "4e", 0.2654, 0.1481, 0.3516]], "relaxed_in": "r²SCAN+rVV10", "starting_structure": "a measured one from the Crystallography Open Database"}, "values": {"mean_charges_e": {"C": 0.49, "H": 0.3, "O": -1.24, "N": -0.99}, "charges_of_unlike_sites_e": {"C1": 1.04, "C2": 1.04, "C3": 0.33, "C4": 0.01, "C5": 0.01, "H1": 0.59, "H2": 0.16, "H3": 0.62, "H4": 0.11, "H5": 0.1, "H6": 0.19, "N1": -0.77, "N2": -0.8, "N3": -1.39}, "mean_basin_volumes_Å3": {"C": 9.2, "H": 4.4, "O": 20.3, "N": 13.3}}, "ground_state": {"method": "r²SCAN+rVV10", "program": "our DFT code", "energy_above_hull_meV_per_atom": 233, "magnetic_order": "none"}, "notes_on_the_results": {"notes": ["The remaining notes are on the crystal's structure and ground state.", "The crystal's relaxation moved far from the starting structure.", "Its cell's a ends 7% shorter than in the measured structure from which it began. The calculation leaves out thermal and zero-point expansion."]}, "run_times": {"this_property": ["Our DFT code, r²SCAN+rVV10 single point with Bader charges (60 atoms, 80 k-points): 29 s on 16 vCPUs (Intel Xeon)."]}}